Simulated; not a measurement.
{"film": "amorphous Ga₂O₃", "guest": "Pt", "charge": "+2", "method": "Plane-wave PAW DFT in our DFT code, at Γ, in fixed periodic cells with one added atom of the guest. Many starts were proposed by a learned potential, and r²SCAN found every structure here, with a cutoff of 330 eV, coarse grids and a held total spin. Energies are single points at those structures, with a free spin and the program's search for lower electronic states, in r²SCAN, r²SCAN+rVV10 and PBEsol at 570 eV, and in HSE06 and DD-PBE0 at 510 eV. (The cutoffs are smooth, and the program's warnings quote their upper ends, 10% higher.) Another method may prefer another site, spin or path than r²SCAN's. DD-PBE0 is PBE0 with 1/ε∞ of exact exchange, here 0.29. A full shell with a wide gap was tested for a magnetic state only in r²SCAN. There is no spin–orbit coupling, and no thermal or zero-point term. A cell's highest filled and lowest empty Kohn–Sham levels are given where they lie at the guest, shifted for its images, which can put them outside the gap.", "cells": "The film is modelled by 6 periodic cells, with no surface, which were chosen from 8 for a low energy and a wide gap. First the learned potential PET-MAD-S 1.6 quenched them from the melt at a median rate of about 50 K/ps, with springs to keep hot anions from pairing. r²SCAN, in an earlier build of our DFT code, then aged each by keeping whichever of over 100 local disturbances lowered it, and r²SCAN+rVV10 relaxed it to zero stress. This record uses 2 of them.", "check_against_measurements": "This film and charge haven't been checked. In the method's main check, which it missed, singly charged ions' barriers in SiO₂ and As₂Se₃ were about a quarter too low. Six looser comparisons were from 56% too low to 31% too high, and four disputed or doubtful measurements were missed by factors of 2 to 9.", "known_errors": "Cells' barriers scatter by a median 21% of their mean. A missed chain leaves a barrier too high, and a missed site too low. Searched twice as hard from another seed, 11 barriers under 2.8 eV moved by a mean of 7% (37% at worst). Higher ones are usually too high: 11 moved by a mean of 12% (39% at worst), mostly downwards. The RPA, at r²SCAN's structures, differed from 113 full shells' barriers by a mean of 4%, and VASP's r²SCAN from 14 barriers by 1%. In cells four times as large, 9 barriers at charge +1 moved by a mean of 1.4%, and 3 other saddles weren't found again. Real films have rarer and deeper traps, and other defects, than a few small cells do.", "film_alone": {"atoms_in_a_cell": {"Ga": 42, "O": 63}, "density_g_per_cm3": 5.33, "r²SCAN_permittivity_at_Γ_as_a_median_of_three_cells": {"static": 11.27, "optical": 3.47}, "gap_at_Γ_eV": {"r²SCAN": 2.6, "r²SCAN+rVV10": 2.55, "PBEsol": 1.95, "HSE06": 3.78, "DD-PBE0": 4.93}}, "definitions": "A cell's barrier is the highest top on the lowest chain of hops found that takes the guest from its lowest site to a site at least 10 Å away, and counts from the lowest site. The search, in r²SCAN, pulled the guest from the low sites in many directions, ran elastic bands between some of them, converged the saddles that mattered, and relaxed to both sides of each. The other methods were run only at the first site and r²SCAN's one or two highest tops, so they can miss their own highest. It's that atom's own barrier, with no field and no other defect. The charge is the whole cell's, and the barrier has no correction for its images. The film's strain energy is that of its atoms as they stand, with the guest taken away, over the untouched film. Its lasting change compares the last site with the first, each emptied and relaxed. Two of the film's atoms count as bonded up to 0.33 Å over their covalent radii's sum, unless both are Si, Ge, B or P and they share two or more N, O or C neighbours. A bond is listed as broken or made only if their distance also changes by over 0.5 Å, and a metal's contacts with metals, Si or Ge aren't listed.", "this_charge's_mean_energy_over_the_stablest_at_mid-gap_eV": {"r²SCAN": 0.0, "HSE06": 0.0}, "methods_spread_percent_of_r²SCAN's": 18, "methods_agree_on_the_cells'_order": false, "rates": {"about": "log₁₀ of the rate a second of such a move, from each method's mean barrier, with an assumed prefactor of 10¹³ a second, no field, and the film and the charge unchanged. An error of 0.2 eV is 1.5 powers of ten at 400 °C.", "100 °C": {"r²SCAN": -41.7, "r²SCAN+rVV10": -41.3, "PBEsol": -38.5, "HSE06": -46.2, "DD-PBE0": -48.0, "r²SCAN's_slowest_and_fastest_cells": [-42.3, -41.2]}, "400 °C": {"r²SCAN": -17.3, "r²SCAN+rVV10": -17.1, "PBEsol": -15.5, "HSE06": -19.8, "DD-PBE0": -20.8, "r²SCAN's_slowest_and_fastest_cells": [-17.7, -17.1]}}, "by_cell": {"cell 1": {"search": "3 paths that a learned potential proposed, 759 pulls and 22 bands met 399 sites and 75 converged saddles, in 27,985 force calls, of which the last 9,900 gained little or nothing.", "r²SCAN": {"lowest_site": {"film's_bonds_changed": {"broken": {"Ga–O": 6}, "made": {"Ga–O": 3}}, "neighbours_Å": "O 1.99, O 2.00, O 2.01, O 2.08", "guest's_Bader_charge_e": 0.87, "cell's_moment_μB": 0, "highest_filled_level": {"over_the_film's_valence_edge_eV": 0.79, "share_on_the_guest": 0.63}, "film's_strain_energy_eV": 3.62, "atoms_within_3.6_Å_of_the_guest_xyz": "O -0.89 1.31 1.21; O 0.61 -1.45 -1.22; O 0.29 -1.39 1.43; O -0.44 1.44 -1.44; Ga -2.12 0.61 -1.69; Ga -0.91 2.74 -0.17; Ga 0.67 -2.86 0.21; O -2.72 -0.90 -0.83; Ga -1.01 -1.30 2.73; Ga 1.75 -0.97 -2.53; Ga -2.85 0.95 1.39; O -2.88 1.86 -0.40; O -1.15 -3.33 -0.23; O -2.73 -0.77 2.11"}, "highest_top": {"distance_from_the_lowest_site_Å": 6.5, "film's_bonds_changed_since_then": {"broken": {"Ga–O": 9}, "made": {"Ga–O": 10}}, "neighbours_Å": "O 1.96, O 1.99, O 2.30, O 2.32, Ga 2.42, Ga 2.60", "guest's_Bader_charge_e": 0.74, "cell's_moment_μB": 0, "highest_filled_level": {"over_the_film's_valence_edge_eV": 0.49, "share_on_the_guest": 0.55}, "film's_strain_energy_eV": 4.36, "atoms_within_3.6_Å_of_the_guest_xyz": "O 0.87 -1.20 1.28; O -0.28 -1.46 -1.32; O -0.67 0.93 1.99; O -0.85 0.86 -1.97; Ga 0.90 -0.14 -2.24; Ga -1.82 1.76 0.59; O -2.62 0.12 -0.11; O -0.25 2.67 0.03; Ga 0.12 -2.68 0.15; O 2.06 1.35 1.18; Ga 1.03 1.01 2.63; Ga -2.26 -0.50 -1.91; O 1.66 1.63 -1.98; Ga 1.72 2.53 -0.21; O -1.60 -2.66 0.93; O 2.28 -1.44 -2.14; Ga 2.68 -1.89 1.16"}, "hops": [{"top_eV": 2.47, "neighbours_at_the_top_Å": "O 2.01, O 2.17, O 2.27, O 2.57, Ga 2.63, Ga 2.97", "next_site_eV": 1.58, "neighbours_there_Å": "O 2.06, O 2.09, O 2.12, O 2.19", "guest_moves_Å": 1.7, "film's_largest_move_Å": 2.2, "lesser_sites_passed": 2}, {"top_eV": 3.15, "neighbours_at_the_top_Å": "O 1.81, O 1.89, Ga 2.37", "next_site_eV": 0.23, "neighbours_there_Å": "O 1.99, O 2.04, O 2.06, O 2.09", "guest_moves_Å": 4.9, "film's_largest_move_Å": 1.2, "lesser_sites_passed": 8}, {"top_eV": 3.69, "top_is": "the highest point of a pull or a band, as no saddle converged", "neighbours_at_the_top_Å": "O 1.95, O 2.06, O 2.13, O 2.43, Ga 2.49", "next_site_eV": 2.68, "neighbours_there_Å": "O 1.96, O 1.97, O 2.03", "guest_moves_Å": 2.8, "film's_largest_move_Å": 1.9, "lesser_sites_passed": 3}, {"top_eV": 3.98, "neighbours_at_the_top_Å": "O 1.91, O 2.01, O 2.06, O 2.42, Ga 2.43, O 2.58", "next_site_eV": 2.92, "neighbours_there_Å": "O 1.92, O 2.02, O 2.03, O 2.04, Ga 2.52", "guest_moves_Å": 2.1, "film's_largest_move_Å": 0.5, "lesser_sites_passed": 2}, {"top_eV": 4.09, "neighbours_at_the_top_Å": "O 1.96, O 1.99, O 2.30, O 2.32, Ga 2.42, Ga 2.60", "next_site_eV": 2.42, "neighbours_there_Å": "O 1.98, O 1.99, O 2.04, O 2.06, Ga 2.54", "guest_moves_Å": 1.7, "film's_largest_move_Å": 1.8, "lesser_sites_passed": 2}, {"top_eV": 4.04, "neighbours_at_the_top_Å": "O 1.96, O 2.17, O 2.19, O 2.55, Ga 2.63, Ga 3.06", "next_site_eV": 2.11, "neighbours_there_Å": "O 2.05, O 2.06, O 2.07, O 2.16, Ga 2.59", "guest_moves_Å": 6.3, "film's_largest_move_Å": 0.7, "lesser_sites_passed": 10}], "film's_bonds_changed_at_the_end": {"broken": {"Ga–O": 8}, "made": {"Ga–O": 8}}, "lasting_change_in_the_film_eV": -0.61}}, "cell 2": {"search": "12 paths that a learned potential proposed, 1396 pulls and 46 bands met 765 sites and 169 converged saddles, in 56,689 force calls, of which the last 7,763 gained little or nothing. It had gone on from a lower site that was found after it first ended.", "r²SCAN": {"lowest_site": {"film's_bonds_changed": {"broken": {"Ga–O": 19}, "made": {"Ga–O": 14}}, "neighbours_Å": "O 1.98, O 1.99, O 2.01, O 2.01", "guest's_Bader_charge_e": 0.81, "cell's_moment_μB": 0, "highest_filled_level": {"over_the_film's_valence_edge_eV": 0.57, "share_on_the_guest": 0.5}, "film's_strain_energy_eV": 3.06, "atoms_within_3.6_Å_of_the_guest_xyz": "O 0.71 1.32 -1.30; O -0.63 -1.67 0.87; O -1.85 0.52 -0.59; O 1.92 -0.16 0.56; Ga -0.20 2.74 -0.52; Ga -2.20 -0.78 -1.80; Ga 2.84 -0.38 -1.00; Ga 0.58 0.37 -3.01; Ga -2.58 1.41 0.97; Ga -1.46 -1.28 2.41; Ga 2.23 -0.68 2.29; O -0.87 -0.80 -3.09; Ga -0.73 -3.23 -0.23; O -2.88 -0.34 1.75; O 0.58 -2.93 -1.60; O -1.81 3.04 0.31; O 2.27 -0.32 -2.72"}, "highest_top": {"distance_from_the_lowest_site_Å": 3.9, "film's_bonds_changed_since_then": {"broken": {"Ga–O": 12}, "made": {"Ga–O": 14}}, "neighbours_Å": "O 1.99, O 2.07, O 2.12, O 2.22", "guest's_Bader_charge_e": 0.8, "cell's_moment_μB": 0, "highest_filled_level": {"over_the_film's_valence_edge_eV": 0.98, "share_on_the_guest": 0.59}, "film's_strain_energy_eV": 4.01, "atoms_within_3.6_Å_of_the_guest_xyz": "O -0.97 1.22 -1.24; O -1.31 0.93 1.31; O 1.65 -0.78 -1.09; O -0.03 -2.17 0.46; O 2.16 0.86 1.38; Ga 0.64 -2.43 -1.25; Ga -1.54 -0.65 2.35; Ga 2.89 -0.53 0.48; Ga -2.46 1.69 -0.10; Ga -1.03 0.29 -2.89; O 0.24 -0.74 3.15; O -0.56 -2.01 -2.53; O -2.64 -1.57 1.27; Ga 2.31 0.46 -2.38; Ga 1.36 0.87 2.95; O 0.46 3.31 0.59; O 0.77 1.03 -3.17; Ga 0.84 -2.84 1.96; O 2.96 1.67 -1.14; O 2.56 -2.14 1.34"}, "hops": [{"top_eV": 3.07, "neighbours_at_the_top_Å": "O 1.94, O 1.98, O 2.37, O 2.47", "next_site_eV": 0.28, "neighbours_there_Å": "O 1.95, O 1.97, O 1.99, O 2.03, Ga 2.38", "guest_moves_Å": 0.4, "film's_largest_move_Å": 2.3, "lesser_sites_passed": 4}, {"top_eV": 2.59, "neighbours_at_the_top_Å": "O 1.94, O 2.06, O 2.18, O 2.29, O 2.48", "next_site_eV": 0.1, "neighbours_there_Å": "O 2.00, O 2.02, O 2.11, O 2.11, Ga 2.81", "guest_moves_Å": 1.6, "film's_largest_move_Å": 1.0}, {"top_eV": 4.02, "neighbours_at_the_top_Å": "O 1.99, O 2.07, O 2.12, O 2.22", "next_site_eV": 1.63, "neighbours_there_Å": "O 1.98, O 2.05, O 2.06, O 2.12", "guest_moves_Å": 4.3, "film's_largest_move_Å": 2.0, "lesser_sites_passed": 8}, {"top_eV": 2.77, "neighbours_at_the_top_Å": "O 1.96, O 1.97, O 2.05, Ga 2.39", "next_site_eV": 1.36, "neighbours_there_Å": "O 1.95, O 2.02, O 2.05, O 2.21", "guest_moves_Å": 2.3, "film's_largest_move_Å": 1.6, "lesser_sites_passed": 1}, {"top_eV": 3.93, "neighbours_at_the_top_Å": "O 1.90, O 1.94, O 2.35, Ga 2.37, Ga 2.72", "next_site_eV": 1.71, "neighbours_there_Å": "O 1.98, O 2.01, O 2.04, O 2.06", "guest_moves_Å": 6.0, "film's_largest_move_Å": 1.0, "lesser_sites_passed": 7}, {"top_eV": 3.46, "top_is": "the highest point of a pull or a band, as no saddle converged", "neighbours_at_the_top_Å": "O 1.93, O 1.94, O 2.09", "next_site_eV": 2.23, "neighbours_there_Å": "O 1.99, O 2.01, O 2.04, O 2.08, Ga 2.55", "guest_moves_Å": 1.7, "film's_largest_move_Å": 0.7}], "film's_bonds_changed_at_the_end": {"broken": {"Ga–O": 8}, "made": {"Ga–O": 10}}, "lasting_change_in_the_film_eV": 0.03}}}, "run_times": ["further relaxations at one charge, in r²SCAN at the searches' cutoff, in our DFT code, 2 runs (106 atoms): 73 to 87 s each on one H100.", "a stretch of the search for hops, in r²SCAN at the searches' cutoff, in our DFT code, 11 runs (106 atoms): 370 to 2,175 s each on one H100.", "searches for saddles and their ends with a learned potential, and not DFT, 6 runs (106 atoms): 323 to 749 s each on one shared H100.", "saddles from proposed paths, in r²SCAN at the searches' cutoff, in our DFT code, 3 runs (106 atoms): 68 to 140 s each on one H100.", "bands that could complete a lower chain, in r²SCAN at the searches' cutoff, in our DFT code, 4 runs (106 atoms): 20 to 71 s each on one H100.", "single points in r²SCAN, with the search for lower states, in our DFT code, 9 runs (105 to 106 atoms): 80 to 924 s each on 8 vCPUs (AMD EPYC 9755).", "single points in r²SCAN, then r²SCAN+rVV10, then PBEsol, with the search for lower states, in our DFT code, 6 runs (106 atoms): 209 to 528 s each on 8 vCPUs (AMD EPYC 9755).", "single points in HSE06, then DD-PBE0, with the search for lower states, in our DFT code, 6 runs (106 atoms): 29 to 53 s each on one H100.", "relaxations of the film with the guest taken out, in r²SCAN at the searches' cutoff, in our DFT code, 3 runs (105 atoms): 163 to 566 s each on 4 vCPUs (AMD EPYC 9755)."]}